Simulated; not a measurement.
{"formula": "SrAu2Sn3", "space_group": "C2/m", "property": "Bader charges", "method": {"name": "r²SCAN, with Bader's analysis of the density", "program": "our DFT code", "known_error": "In our tests on over 100 crystals, our DFT code's and VASP's mean charges of an element differed by 0.01 e in the median, and by about 0.3 e at most, in perchlorates, where our DFT code's match a calculation with all the electrons."}, "notes": ["Sites are numbered by element in the order of the structure's list, and are given only where an element's atoms differ by 0.05 e or more.", "A Bader charge is not an oxidation state: in a salt it's usually smaller, and in an alloy it also counts how the atoms share the space.", "Our own script averages the atoms' charges, and gives any maximum of the density on a bond between two like atoms of a non-metal or metalloid to those atoms.", "Electrons between the atoms, as in an electride, count as an atom's unless the density has a maximum there.", "The values leave out spin–orbit coupling.", "The remaining notes are on the crystal's structure and ground state.", "r²SCAN puts grey tin, the reference for Sn, about 0.1 eV per atom too far below white tin, the metal (against the real difference in Mehl et al., arXiv:2010.07168). So a metal's formation energy can be about 0.1 eV too high for each Sn atom, as our fit to measured intermetallics also finds, with a wide scatter. That changes its energy above the hull only where elemental Sn is a competing phase."], "structure": {"cell": {"a": 17.175, "b": 4.494, "c": 8.596, "beta": 110.36}, "sites": [["Sr", "4i", 0.1275, 0, 0.1091], ["Au", "4i", 0.1953, 0, 0.6474], ["Au", "4i", 0.5006, 0, 0.1641], ["Sn", "4i", 0.0298, 0, 0.6753], ["Sn", "4i", 0.3325, 0, 0.178], ["Sn", "4i", 0.3385, 0, 0.5611]], "relaxed_in": "r²SCAN", "starting_structure": "a calculated one from the Alexandria database"}, "values": {"mean_charges_e": {"Sr": 1.42, "Au": -1.04, "Sn": 0.22}, "charges_of_unlike_sites_e": {"Sn1": 0.27, "Sn2": 0.03, "Sn3": 0.36}, "mean_basin_volumes_Å3": {"Sr": 19.9, "Au": 27.9, "Sn": 26.6}}, "ground_state": {"method": "r²SCAN", "program": "our DFT code", "energy_above_hull_meV_per_atom": 66, "magnetic_order": "none"}, "run_times": {"this_property": ["Our DFT code, r²SCAN single point with Bader charges (12 atoms, 360 k-points): 22 s on 16 vCPUs (AMD EPYC)."]}}